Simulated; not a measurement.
{"formula": "BaLaAuS3", "space_group": "Cmcm", "property": "refractive index and optical absorption", "method": {"name": "r²SCAN+rVV10 by independent particles, moved to HSE06's gap, without excitons, local fields, phonons or spin–orbit coupling", "program": "dft", "known_error": "In our tests on 54 crystals with direct gaps over 1.2 eV, it missed the refractive index measured below the gap by 3% on average, while Abbe numbers were about a quarter too high, and absorption near the edge was often only half the measured."}, "notes": ["If p, d or f levels of Au form a band edge, spin–orbit coupling mixes them, which can shrink the spread between polarisations. r²SCAN+rVV10 misplaces the f levels of La, so the transitions from or to them are unreliable.", "The onsets share the error of HSE06's gap. In our tests on 150 semiconductors to which it gave 1 to 4 eV, HSE06 missed the measured gap by 0.3 eV on average, and was up to about 1 eV too narrow in ionic ones.", "The remaining notes are on the crystal's structure and ground state.", "The gap in r²SCAN+rVV10 is typically 20 to 30% too narrow, by our tests."], "caution": "Some of these results are doubtful; see the notes after them.", "values": {"refractive_index_at_long_wavelengths": 2.52, "electronic_permittivity": 6.37, "refractive_index_at_589_nm": 2.7, "refractive_index_at_589_nm_by_polarisation": {"along a": 2.75, "along b": 2.65, "along c": 2.71}, "birefringence_at_long_wavelengths": 0.074, "birefringence_at_589_nm": 0.097, "abbe_number": null, "onset_of_direct_absorption_at_1_per_μm_eV": 2.85, "onset_above_band_gap_eV": 0.32, "onset_of_direct_absorption_at_10_per_μm_eV": 3.35, "direct_absorption_at_589_nm_per_μm": 0, "efficiency_of_an_ideal_solar_cell_0.5_μm_thick_by_direct_absorption_percent": 6.1}, "structure": {"cell": {"a": 4.206, "b": 13.653, "c": 10.687}, "sites": [["Ba", "4c", 0, 0.2531, 0.25], ["La", "4a", 0, 0, 0], ["Au", "4c", 0, 0.5342, 0.25], ["S", "4c", 0, 0.9215, 0.25], ["S", "8f", 0, 0.3591, 0.5608]], "relaxed_in": "r²SCAN+rVV10", "starting_structure": "a calculated one, made by putting other elements into a structure from the Materials Project or the Crystallography Open Database and relaxing it with the learned potential PET-OMat"}, "ground_state": {"method": "r²SCAN+rVV10", "program": "dft", "energy_above_hull_meV_per_atom": 27, "magnetic_order": "none"}, "notes_on_the_results": {"notes": ["Every transition is moved up by 0.61 eV, which makes the least direct gap 2.74 eV, as in HSE06. The band gap in HSE06 is 2.53 eV, and without phonons nothing is absorbed between the two.", "The transition across r²SCAN+rVV10's least direct gap, at Γ, is allowed: its Kane energy 2|p|²/m is 1.61 eV, as a mean over polarisations (4.8 along a, 0.00 along b and 0.00 along c). Another strong transition lies only 0.14 eV higher, and isn't counted.", "Some polarisation reaches 1 per μm at 2.76 eV, and at 2.90 eV all of them do, a spread of 0.15 eV. By axis, it is first reached at 2.76 eV along a, 2.90 eV along b and 2.90 eV along c.", "Up to 10 eV, the mean ε₂, smoothed, has peaks of 9.4 at 4.4 eV and 7.3 at 7.8 eV.", "The mean index rises by 0.1702 from 656 to 486 nm, for an Abbe number of 10.0, which doesn't count, since the crystal absorbs at or near those wavelengths.", "Sunlight (AM1.5G) offers 5.8 mA/cm² above the band gap of 2.53 eV, of which a film 500 nm thick on a mirror, with no reflection at its front, absorbs 3.0 by direct transitions. With only the radiative loss of a perfect absorber with that gap, a film's efficiency would be 6.1%.", "Spin–orbit coupling, which is left out, narrows the least direct gap by 0.05 eV, and may move the onsets by as much."]}, "run_times": {"this_property": ["HSE06 single point with band energies (12 atoms, 48 k-points, bands at 1 k-point): 27 s on 16 vCPUs (AMD EPYC).", "r²SCAN+rVV10 single point with independent-particle optics, 2 runs (12 atoms, 81 k-points): 33 s (1 k-point for the optics, 56 empty bands) and 8.9 min (90 empty bands) on 4 vCPUs (AMD EPYC).", "Together these used 45 vCPU-minutes."]}}